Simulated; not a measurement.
{"formula": "Cs2CaCdAs2", "space_group": "P-4m2", "property": "effective masses", "method": {"name": "r²SCAN+rVV10 without spin–orbit coupling or phonons, as the bare bands' conductivity masses, averaged over each edge's carriers at 300 K", "program": "The DFT code and BoltzTraP2 26.3.1", "known_error": "In our tests against HSE06 with spin–orbit coupling, r²SCAN's mean masses were 8% off for the electrons of 12 semiconductors and 13% off for the holes of nine, which were mostly too light."}, "notes": ["A carrier's mass is the harmonic mean over directions.", "The distance to the next band is the least at one k-point, among the states within 0.1 eV of the edge.", "Spin–orbit coupling splits a degenerate valence top, and can make the holes' density-of-states mass lighter.", "The remaining notes are on the crystal's structure and ground state.", "The gap in r²SCAN+rVV10 is typically 20 to 30% too narrow, by our tests."], "values": {"electron_mass_mₑ": 0.2, "electron_masses_by_direction_mₑ": {"in the ab plane": 0.16, "along c": 0.37}, "electron_density_of_states_mass_mₑ": 0.2, "effective_density_of_conduction_states_at_300_K_per_cm3": 2.3e+18, "conduction_bottom_at": "Γ", "distance_to_the_next_conduction_band_eV": 0.8, "hole_mass_mₑ": 1.2, "hole_masses_by_direction_mₑ": {"in the ab plane": 0.95, "along c": 3.5}, "hole_density_of_states_mass_mₑ": 2.4, "effective_density_of_valence_states_at_300_K_per_cm3": 9.3e+19, "valence_top_at": "Z", "distance_to_the_next_valence_band_eV": 0.0}, "structure": {"cell": {"a": 4.827, "c": 8.479}, "sites": [["Cs", "2g", 0, 0.5, 0.3628], ["Ca", "1a", 0, 0, 0], ["Cd", "1b", 0.5, 0.5, 0], ["As", "2g", 0, 0.5, 0.815]], "relaxed_in": "r²SCAN+rVV10", "starting_structure": "a calculated one from the Open Quantum Materials Database"}, "ground_state": {"method": "r²SCAN+rVV10", "program": "dft", "energy_above_hull_meV_per_atom": 0, "magnetic_order": "none"}, "notes_on_the_results": {"notes": ["Two bands meet at the valence top, to within 5 meV."]}, "run_times": {"this_property": ["r²SCAN+rVV10 single point with band energies (6 atoms, 75 k-points, bands at 40 k-points): 16 s on 4 vCPUs (Intel Xeon).", "r²SCAN+rVV10 single point with band energies, 5 runs (6 atoms, 75 k-points): from 4 s (bands at 144 k-points) to 7 s (bands at 320 k-points) on 16 vCPUs (AMD EPYC), summing to 30 s.", "BoltzTraP2, band interpolation and Boltzmann transport (6 atoms, 4 bands, 563 irreducible k-points): 15 s on 4 vCPUs (AMD EPYC).", "Together these used 10 vCPU-minutes."]}}